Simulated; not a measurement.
{"formula": "ReO3", "space_group": "Pm-3m", "property": "Bader charges", "method": {"name": "r²SCAN, with Bader's analysis of the density", "program": "our DFT code", "known_error": "In our tests on over 100 crystals, our DFT code's and VASP's mean charges of an element differed by 0.01 e in the median, and by about 0.3 e at most, in perchlorates, where our DFT code's match a calculation with all the electrons."}, "notes": ["A Bader charge is not an oxidation state: in a salt it's usually smaller, and in an alloy it also counts how the atoms share the space.", "Our own script averages the atoms' charges, and gives any maximum of the density on a bond between two like atoms of a non-metal or metalloid to those atoms.", "Electrons between the atoms, as in an electride, count as an atom's unless the density has a maximum there.", "The values leave out spin–orbit coupling."], "values": {"mean_charges_e": {"Re": 2.98, "O": -0.99}, "mean_basin_volumes_Å3": {"Re": 9.2, "O": 13.8}}, "structure": {"cell": {"a": 3.746}, "sites": [["Re", "1a", 0, 0, 0], ["O", "3d", 0.5, 0, 0]], "relaxed_in": "r²SCAN", "starting_structure": "a calculated one from the Materials Project"}, "ground_state": {"method": "r²SCAN", "program": "our DFT code", "energy_above_hull_meV_per_atom": 0, "magnetic_order": "none"}, "notes_on_the_results": {"notes": ["The basins leave out 3% of the cell, where the density is under 0.001 electrons per bohr³.", "The remaining notes are on the crystal's structure and ground state.", "The crystal's relaxation began in space group P4/mbm with 8 atoms in the primitive cell, and ended within 0.03 Å of the higher symmetry of space group Pm-3m."]}, "run_times": {"this_property": ["Our DFT code, r²SCAN single point with Bader charges (4 atoms, 4,000 k-points): 5 s on 4 vCPUs (AMD EPYC)."]}}